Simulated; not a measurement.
{"formula": "AgPd(IO3)3", "space_group": "P-1", "property": "relaxed structure and ground state", "method": {"name": "PBE", "program": "VASP 6.6.1", "in_general": "The crystal is relaxed with density functional theory in VASP, a plane-wave PAW code, using PBE, a GGA functional, with spin. DFT starts from a learned potential's guess (PET-MAD or PET-OMat) where that lies near the starting structure, and from the starting structure too where the guess goes far. A few collinear magnetic orders are tried wherever a moment survives, and the relaxation keeps the starting symmetry unless such an order lowers it. All this is at 0 K, for perfectly ordered crystals, without zero-point energy, spin–orbit coupling, a Hubbard U or long-range dispersion forces. VASP gives the energies, forces and stresses, and our own optimiser moves the atoms and the cell, with the stress corrected for the finite cutoff."}, "values": {"volume_Å3_per_atom": 17.63, "density_g_per_cm3": 4.97, "formation_energy_eV_per_atom": -0.28, "band_gap_eV": 1.49, "least_direct_gap_eV": 1.51, "magnetic_order": "none"}, "structure": {"cell": {"a": 7.488, "b": 8.911, "c": 8.198, "alpha": 65.83, "beta": 81.86, "gamma": 88.71}, "sites": [["Ag", "2i", 0.3385, 0.1098, 0.1861], ["Pd", "1a", 0, 0, 0], ["Pd", "1b", 0, 0, 0.5], ["I", "2i", 0.2744, 0.6907, 0.7168], ["I", "2i", 0.2574, 0.2363, 0.6048], ["I", "2i", 0.2996, 0.7252, 0.1957], ["O", "2i", 0.0712, 0.2206, 0.7935], ["O", "2i", 0.1796, 0.8998, 0.6723], ["O", "2i", 0.1053, 0.2252, 0.4452], ["O", "2i", 0.2383, 0.6102, -0.0392], ["O", "2i", 0.2617, 0.9362, 0.0166], ["O", "2i", 0.2817, 0.4569, 0.5112], ["O", "2i", 0.3274, 0.8135, 0.3604], ["O", "2i", 0.4613, 0.2833, 0.8793], ["O", "2i", 0.516, 0.7525, 0.6712]], "relaxed_in": "PBE", "starting_structure": "a measured one from the Crystallography Open Database", "before_relaxation": {"space_group": "P-1", "cell": {"a": 7.315, "b": 7.991, "c": 8.575, "alpha": 63.75, "beta": 76.59, "gamma": 82.27}, "sites": [["Ag", "2i", 0.3167, 0.1786, 0.1575], ["Pd", "1a", 0, 0, 0], ["Pd", "1b", 0, 0, 0.5], ["I", "2i", 0.2465, 0.644, 0.768], ["I", "2i", 0.2798, 0.2091, 0.603], ["I", "2i", 0.3058, 0.7156, 0.2144], ["O", "2i", 0.0791, 0.2238, 0.7721], ["O", "2i", 0.0894, 0.8586, 0.731], ["O", "2i", 0.1405, 0.2263, 0.4422], ["O", "2i", 0.2136, 0.5601, 0.0035], ["O", "2i", 0.2738, 0.9311, 0.0134], ["O", "2i", 0.3214, 0.4513, 0.5092], ["O", "2i", 0.325, 0.8335, 0.3455], ["O", "2i", 0.4461, 0.3266, 0.8576], ["O", "2i", 0.4625, 0.7641, 0.6871]]}}, "measured": ["Measured at 173 K: a = 7.315 Å, b = 7.991 Å, c = 8.575 Å, α = 63.75°, β = 76.59° and γ = 82.27° (Sun et al., Inorganic Chemistry, 2010; COD 4316839). The relaxed volume is 13.0% larger. In the measured cell, the relaxed fractional coordinates put the farthest atom 0.74 Å from its measured place. One Ag atom's 6 nearest O in the measured crystal lie at a mean of 2.61 Å, and in the relaxed one the same atoms lie at a mean of 2.84 Å. Either the calculation or the measurement may be at fault, since published coordinates are often much less sure than the cell."], "notes_on_the_results": {"notes": ["Relaxed AgPd(IO₃)₃: space group P-1, 28 atoms in the primitive cell, 17.63 Å³ per atom, 4.97 g/cm³", "Neighbours: Ag has 4 O at 2.38 to 2.58 Å [AgO₄, all to one side, with angles of 65 to 165°; 1 more O at 3.05 Å]. Pd1 and Pd2 have 4 O at 2.01 to 2.04 Å [PdO₄ square]. I1, I2 and I3 have 3 O at 1.80 to 1.90 Å [IO₃ trigonal pyramid]. O1, O2 and O3 have 1 I at 1.89 Å and 1 Pd at 2.01 to 2.02 Å (I–O–Pd 116 to 123°). O4 and O6 have 1 I at 1.80 to 1.81 Å. O5 has 1 I at 1.90 Å, 1 Pd at 2.04 Å (I–O–Pd 116°) and 1 Ag at 2.58 Å. O7, O8 and O9 have 1 I at 1.82 to 1.86 Å and 1 Ag at 2.38 to 2.43 Å (I–O–Ag 105 to 126°). The shortest Ag–Pd distance is 3.19 Å.", "The strongest bonds, judged by their lengths, form layers, and the shortest contact between those is I–O at 2.70 Å.", "DFT ends in this structure from a learned potential's guess, which lay near the starting structure.", "Formation energy: −0.280 eV per atom, from fcc Ag (space group Fm-3m), fcc Pd (space group Fm-3m, ferromagnetic in PBE, unlike the real metal), solid I₂ (space group Cmce) and O₂ molecules.", "Magnetism: no moments survive from a start with parallel spins.", "Band gap (PBE): 1.49 eV, indirect, from the zone-boundary point k = (0.5, 0.5, 0.5) to the zone-boundary point k = (0.5, 0, 0). The least direct gap is 1.51 eV, at the zone-boundary point k = (0.5, 0, 0). Here k is in the reciprocal axes of the conventional cell."]}, "run_times": {"this_calculation": ["The learned potential PET-MAD, first guess at the structure, which DFT may not use (28 atoms): 18 s on 4 vCPUs (Intel Xeon).", "VASP, PBE single point (28 atoms, 12 k-points, spin-polarised, light settings): 2.7 min on 32 vCPUs (AMD EPYC).", "The learned potential PET-OMat, finite-difference Hessian to precondition DFT's relaxation, 3 runs (28 atoms): 11 to 14 s each on 4 vCPUs, summing to 39 s.", "VASP, PBE relaxation, 3 runs (28 atoms): from 4.5 min (12 k-points, 3 steps) to 25 min (12 k-points, 20 steps) on 32 vCPUs (AMD EPYC), summing to 39 min.", "VASP, PBE single point with band energies (28 atoms, 3×3×3 k-mesh, bands at 154 k-points): 11 min on 32 vCPUs (AMD EPYC).", "Together these used 28 vCPU-hours."]}}